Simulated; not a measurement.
{"formula": "TmPO4", "space_group": "I4_1/amd", "property": "the elastic constants, and the bulk, shear and Young's moduli", "method": {"name": "small strains, starting from the crystal as relaxed in SCAN", "program": "VASP 6.6.1", "run_in": "SCAN", "as_run": ["VASP strained the relaxed crystal, in SCAN."], "in_general": "The cell is strained slightly along each independent direction, its atoms are relaxed, and the elastic constants are read from the stresses, in the ground state's own method and magnetic order. The moduli are Hill's means for a dense polycrystal at 0 K. They say how a perfect crystal gives at first, and nothing of when it yields or breaks. Our DFT code, VASP or ABINIT gives the forces and stresses, and our own scripts fit the constants to them. Outside our DFT code they also relax the atoms, and they correct VASP's stress for its cutoff.", "caveats": ["Our PAW files hold the 4f electrons of Tm in the core, as those of a trivalent ion, so its 4f moments and levels are left out unless a method treats that shell by name."]}, "notes": ["VASP strained the relaxed crystal, in SCAN."], "caution": "Some of these results are doubtful; see the notes after them.", "values": {"bulk_modulus_in_GPa": null, "shear_modulus_in_GPa": null, "Young's_modulus_in_GPa": null}, "structure": {"origin_choice": 2, "cell": {"a": 6.774, "c": 5.932}, "sites": [["Tm", "4a", 0, 0.75, 0.125], ["P", "4b", 0, 0.25, 0.375], ["O", "16h", 0, 0.0731, 0.2127]], "relaxed_in": "SCAN", "starting_structure": "a measured one from the Crystallography Open Database"}, "notes_on_the_results": {"notes": ["Stiffness: no reliable result. Two cells with opposite strains lie on average 0.23 meV per atom lower than they would if their stress were linear in the strain, so the stresses give no reliable elastic constants. That happens where the atoms are about to shift off their places, and any strain of that kind tips them.", "A linear fit to the stresses all the same gives, in GPa, C₁₁ = 328, C₁₂ = 46.0, C₁₃ = 120, C₃₃ = 422, C₄₄ = 88.6, C₆₆ = 23.2 (atoms relaxed under strains of about 1%, x along a and y in the plane of a and b). Hill's mean of those gives a bulk modulus of 179 GPa and a shear modulus of 77.2 GPa. These numbers may be far off, and don't count as results."]}, "run_times": {"this_calculation": ["The learned potential PET-OMat, finite-difference Hessian to precondition DFT's relaxation, 5 runs (12 atoms): 9 to 11 s each on 4 vCPUs (AMD EPYC), summing to 52 s.", "VASP, SCAN relaxation in a fixed cell for the elastic constants, 4 runs (12 atoms, 5×5×5 k-mesh): from 2.0 min (3 steps) to 5.6 min (6 steps) on 16 vCPUs (AMD EPYC), summing to 14 min.", "VASP, SCAN relaxation in a fixed cell for the elastic constants (12 atoms, 5×5×5 k-mesh, 2 steps): 4.2 min on 4 vCPUs (AMD EPYC).", "Together these used 4.2 vCPU-hours."]}}